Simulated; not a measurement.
{"material": "amorphous SiO₂/largely crystalline HfO₂ with an oxide layer of 50% Ba and 50% Mg, at 10.9×10¹⁴ cations/cm²", "family": "thinner and thicker dipole layers between amorphous silica and largely crystalline hafnia", "design": {"dopant": "Ba", "codopant": "Mg", "share": 50, "cations": 12}, "added_cations_1e14_per_cm2": {"Ba": 5.44, "Mg": 5.44}, "method": "Learned potentials made this structure. NEP89 quenched the two films, and PET-MAD relaxed them, and then, with every mass set to 25 u, melted the middle of the stack at 5000 K, held it at 3200 K for 4.5 ps, cooled it to 1400 K in 9 ps and then to 100 K, and relaxed it. r²SCAN at 500 eV (PAW, Γ point, dipole correction) then relaxed it for up to 12 steps, towards 0.12 eV/Å. Atoms tagged 0 stayed where the potentials put them, and those tagged 2 moved as one body. The undoped stacks' and crystalline oxides' values were calculated beforehand in the DFT code, with the same PAW files. A threshold shift is the vacuum step of a blank, which is the same stack with a layer of HfO₂, less this stack's. The blank's layer has as many cations as this one. What HSE06 adds to the blank is taken from a blank with eight. No cell was tested for whether bonds still join the silica to the hafnia.", "check_against_measurements": "At this dose the method failed its check. With La, Al and Y, mean shifts from the blank were 0.37 V off, where predicting no shift gives 0.29, though the three came out in the measured order. From the stack with no layer, which wasn't the check's zero, they were 0.20 V off. The measured values were interpolated or scaled from other doses, and the other elements and quantities are unchecked at this one. No measured shift was compared for Ba. Measured with Mg alone, in other stacks: −0.2 V (Ritzenthaler et al., ICICDT 2015) and −0.5 V (Sato et al., VLSI Symposium 2008), both at unknown doses.", "limits": "There is no silicon channel, gate metal or fixed charge, and the layer was put at the interface by hand. The potentials have no explicit long-range electrostatics. PET-MAD's energies favour large dipoles more than r²SCAN's do, so it probably exaggerates differences between layers. The slab's free faces can set its gap. The melt's height is fixed by an assumed volume for each oxide, which the added thickness mostly repeats.", "note": "This is one small glass. Its step scatters from glass to glass by 0.6 to 1.2 V, depending on the layer, so only the mean of many is a prediction. A state's shares are as the DFT code divides it among the atoms, and another division would give other shares.", "zero_of_the_shifts": "The blank only adds HfO₂ to HfO₂, which should shift nothing, yet its vacuum step lies 0.41 ± 0.05 V from that of the stack with no layer, for an unknown cause. So the zero of these shifts is unsure by about that much, and those from the blank were mostly more negative than the measured ones.", "threshold_shift_of_all_cells_V": {"mean": -1.386, "standard_error": 0.094, "cells": 127, "mean_from_the_stack_with_no_layer": -0.976}, "r2SCAN": {"vacuum_step_hafnia_less_silica_eV": -0.302, "slab_gap_eV": 3.938, "highest_filled_state_shares": {"O": 0.95, "Si": 0.0, "Hf": 0.05, "Mg": 0.0, "Ba": 0.0}, "lowest_empty_state_shares": {"O": 0.67, "Si": 0.15, "Hf": 0.03, "Mg": 0.04, "Ba": 0.11}, "threshold_shift_V": -1.15, "largest_force_left_eV_per_angstrom": 0.12, "dopants": {"Ba": {"effective_coordination_number": 5.22, "oxygen_bond_angstrom": 2.71, "share_of_its_oxygens_on_Si": 0.48, "share_of_its_oxygens_on_Hf": 0.67}, "Mg": {"effective_coordination_number": 4.17, "oxygen_bond_angstrom": 1.994, "share_of_its_oxygens_on_Si": 0.36, "share_of_its_oxygens_on_Hf": 0.68}}, "Si_O_Si_bridges": 42, "oxygens_on_one_Si": 12, "O_O_bonds": 0}, "structure_from_the_learned_potentials": {"cell_angstrom": [10.5, 10.5, 30.0], "elements": "O Si O Si O O Si Si O Si O Si O O O O Si O O O O Si Si O O O Si O O O O O Si O O O O Si O O O O Si O O Si Si Si O O O Si O O Si O O O O O O Si Si O O O O O Si Si Si Si O O O O O Hf O Hf O Hf O O O O Hf O O O Hf O O O Hf Hf O O O O O Hf O O O Hf O O O O O Hf Hf Hf Hf Hf Hf O O Hf O O O O Hf Hf O Hf O O Hf O Hf O O O O Hf Hf Hf O O O O Mg Mg O Mg Ba Mg O O Ba O Ba O Mg O Ba O Ba O O Mg O O Ba O", "tags": "110001111000001110101000011001101010100010010100000011001001111111111100121211121111221212211211111221221222122112122122212212122222111122121211111111111111111111111111", "positions_angstrom": [[1.98, 7.706, 15.62], [6.664, 3.739, 10.853], [5.775, 4.204, 5.553], [0.482, 7.724, 6.196], [7.397, 4.171, 7.563], [2.936, 3.515, 9.91], [5.359, 10.382, 10.653], [1.128, 6.362, 15.983], [7.595, 3.395, 12.124], [7.151, 4.893, 6.116], [1.87, 5.605, 8.432], [2.647, 4.184, 8.442], [4.549, 8.046, 6.454], [10.038, 4.964, 7.428], [6.943, 2.687, 9.666], [6.886, 5.23, 10.32], [6.395, 6.688, 9.891], [0.224, 9.252, 5.652], [7.675, 7.675, 9.707], [6.677, 8.81, 7.567], [5.085, 3.716, 11.364], [1.114, 0.074, 6.105], [10.056, 5.0, 5.797], [2.691, 8.866, 8.357], [0.391, 0.531, 7.473], [0.565, 1.339, 12.142], [1.337, 2.612, 12.809], [0.072, 7.45, 7.772], [1.223, 1.496, 5.323], [10.252, 6.007, 9.926], [10.172, 9.34, 11.544], [8.544, 4.627, 5.292], [2.683, 9.02, 9.957], [0.797, 4.043, 5.316], [2.904, 2.513, 12.263], [3.434, 2.932, 5.608], [6.705, 10.207, 9.758], [5.918, 7.465, 7.085], [4.088, 4.281, 7.707], [10.306, 6.548, 5.314], [5.758, 9.969, 12.175], [8.363, 1.619, 7.658], [0.286, 5.98, 8.452], [9.13, 4.444, 14.0], [2.669, 10.062, 6.158], [7.639, 3.835, 13.699], [9.507, 0.617, 8.28], [7.537, 9.067, 8.913], [5.611, 6.534, 8.378], [2.092, 7.518, 6.144], [8.942, 9.605, 8.385], [4.738, 3.371, 6.51], [7.265, 2.63, 14.745], [9.919, 0.987, 9.825], [7.131, 2.637, 8.048], [1.788, 3.089, 7.57], [6.487, 4.917, 14.048], [5.706, 2.26, 7.281], [6.842, 6.506, 6.148], [7.446, 8.364, 13.369], [2.2, 7.802, 10.885], [0.307, 0.219, 10.953], [5.993, 8.38, 12.673], [5.735, 7.31, 11.311], [4.76, 8.058, 13.67], [1.805, 10.353, 10.385], [4.622, 1.334, 10.568], [4.252, 9.323, 10.212], [3.86, 2.701, 10.961], [10.448, 5.193, 13.397], [1.808, 2.898, 5.932], [3.081, 8.616, 6.792], [10.333, 0.99, 18.856], [2.001, 9.011, 24.704], [5.788, 4.534, 17.059], [5.501, 9.009, 24.7], [5.536, 2.714, 20.767], [0.407, 9.045, 16.509], [9.026, 2.639, 20.858], [3.752, 2.612, 24.266], [1.99, 2.768, 20.345], [3.802, 1.611, 20.58], [7.195, 0.009, 19.044], [3.894, 5.321, 18.971], [3.754, 4.081, 22.875], [7.253, 4.08, 22.884], [5.397, 3.692, 15.384], [2.01, 6.568, 24.648], [0.152, 4.63, 19.108], [0.251, 4.084, 22.887], [7.251, 2.607, 24.27], [8.924, 5.472, 21.134], [8.701, 7.877, 19.754], [9.001, 6.567, 24.655], [3.915, 6.636, 20.531], [0.25, 1.666, 20.651], [1.829, 0.048, 16.517], [1.948, 5.436, 17.008], [5.686, 7.934, 20.473], [2.005, 3.76, 24.696], [7.255, 1.355, 22.684], [5.359, 9.425, 19.039], [3.76, 6.609, 22.69], [0.244, 1.358, 22.689], [6.237, 8.205, 17.68], [5.504, 5.198, 23.172], [0.249, 9.33, 22.89], [7.254, 6.608, 22.693], [3.831, 4.76, 14.851], [3.75, 9.329, 22.883], [8.999, 3.758, 24.704], [5.677, 4.059, 19.179], [2.077, 4.191, 18.826], [3.753, 7.86, 24.276], [3.374, 1.215, 17.278], [0.251, 7.863, 24.283], [9.001, 5.199, 23.18], [2.092, 5.698, 20.875], [5.502, 1.315, 24.636], [7.251, 7.86, 24.28], [3.75, 1.354, 22.684], [9.061, 0.092, 21.002], [7.253, 9.327, 22.886], [5.503, 6.565, 24.649], [9.176, 9.705, 19.106], [0.25, 2.611, 24.274], [9.085, 9.814, 17.001], [5.502, 10.443, 23.167], [0.253, 6.61, 22.698], [8.999, 9.011, 24.708], [2.0, 10.447, 23.173], [5.499, 3.757, 24.696], [7.328, 6.744, 20.596], [10.227, 6.998, 16.435], [1.878, 0.205, 21.077], [4.775, 10.272, 17.072], [2.0, 1.319, 24.64], [9.0, 10.447, 23.174], [7.27, 1.511, 20.506], [2.004, 5.2, 23.174], [7.324, 2.842, 18.925], [8.997, 1.316, 24.647], [3.533, 0.251, 19.121], [5.534, 5.378, 20.992], [9.396, 8.563, 13.243], [2.092, 9.479, 19.54], [10.469, 9.462, 14.588], [2.3, 3.771, 15.554], [2.479, 9.995, 13.962], [0.271, 7.426, 11.03], [0.964, 5.308, 14.706], [0.529, 8.857, 18.605], [6.788, 10.264, 15.747], [0.763, 4.12, 12.441], [3.667, 5.965, 12.594], [4.073, 2.707, 18.677], [0.185, 6.1, 20.634], [1.366, 2.43, 14.394], [4.196, 6.937, 16.758], [10.235, 6.674, 12.818], [7.799, 6.461, 16.843], [1.869, 2.836, 17.273], [3.489, 8.133, 19.25], [8.784, 4.141, 19.661], [4.231, 2.087, 15.657], [7.288, 5.444, 19.068], [10.084, 1.938, 16.522], [5.418, 0.189, 20.954]]}, "structure_after_r2SCAN": {"cell_angstrom": [10.5, 10.5, 30.0], "elements": "O Si O Si O O Si Si O Si O Si O O O O Si O O O O Si Si O O O Si O O O O O Si O O O O Si O O O O Si O O Si Si Si O O O Si O O Si O O O O O O Si Si O O O O O Si Si Si Si O O O O O Hf O Hf O Hf O O O O Hf O O O Hf O O O Hf Hf O O O O O Hf O O O Hf O O O O O Hf Hf Hf Hf Hf Hf O O Hf O O O O Hf Hf O Hf O O Hf O Hf O O O O Hf Hf Hf O O O O Mg Mg O Mg Ba Mg O O Ba O Ba O Mg O Ba O Ba O O Mg O O Ba O", "tags": "110001111000001110101000011001101010100010010100000011001001111111111100121211121111221212211211111221221222122112122122212212122222111122121211111111111111111111111111", "positions_angstrom": [[1.96, 7.713, 15.365], [6.667, 3.722, 10.836], [5.775, 4.204, 5.553], [0.482, 7.724, 6.196], [7.397, 4.171, 7.563], [2.962, 3.526, 9.899], [5.339, 10.351, 10.67], [1.106, 6.366, 15.689], [7.658, 3.353, 12.042], [7.151, 4.893, 6.116], [1.87, 5.605, 8.432], [2.647, 4.184, 8.442], [4.549, 8.046, 6.454], [10.038, 4.964, 7.428], [6.918, 2.664, 9.649], [6.882, 5.209, 10.295], [6.412, 6.672, 9.874], [0.224, 9.252, 5.652], [7.694, 7.656, 9.675], [6.677, 8.81, 7.567], [5.097, 3.672, 11.373], [1.114, 0.074, 6.105], [10.056, 5.0, 5.797], [2.691, 8.866, 8.357], [0.391, 0.531, 7.473], [0.503, 1.296, 12.093], [1.268, 2.601, 12.684], [0.072, 7.45, 7.772], [1.223, 1.496, 5.323], [10.22, 5.972, 9.905], [10.056, 9.324, 11.397], [8.544, 4.627, 5.292], [2.646, 9.026, 9.953], [0.797, 4.043, 5.316], [2.851, 2.464, 12.188], [3.434, 2.932, 5.608], [6.686, 10.171, 9.775], [5.918, 7.465, 7.085], [4.088, 4.281, 7.707], [10.306, 6.548, 5.314], [5.721, 9.924, 12.188], [8.363, 1.619, 7.658], [0.286, 5.98, 8.452], [9.176, 4.401, 13.931], [2.669, 10.062, 6.158], [7.686, 3.8, 13.612], [9.507, 0.617, 8.28], [7.537, 9.067, 8.913], [5.611, 6.534, 8.378], [2.092, 7.518, 6.144], [8.942, 9.605, 8.385], [4.738, 3.371, 6.51], [7.286, 2.583, 14.618], [9.893, 1.032, 9.8], [7.131, 2.637, 8.048], [1.788, 3.089, 7.57], [6.549, 4.9, 13.923], [5.706, 2.26, 7.281], [6.842, 6.506, 6.148], [7.398, 8.294, 13.33], [2.119, 7.802, 10.84], [0.247, 0.201, 10.905], [5.948, 8.31, 12.642], [5.722, 7.303, 11.253], [4.705, 7.961, 13.599], [1.753, 10.35, 10.346], [4.618, 1.306, 10.56], [4.204, 9.313, 10.252], [3.865, 2.677, 10.946], [10.417, 5.169, 13.194], [1.808, 2.898, 5.932], [3.081, 8.616, 6.792], [10.293, 0.853, 18.558], [1.9, 8.922, 24.369], [5.677, 4.457, 16.778], [5.4, 8.92, 24.365], [5.471, 2.639, 20.475], [0.338, 9.012, 16.242], [8.95, 2.554, 20.513], [3.651, 2.522, 23.931], [1.911, 2.705, 20.039], [3.73, 1.549, 20.272], [7.116, -0.059, 18.704], [3.825, 5.262, 18.657], [3.653, 3.992, 22.54], [7.152, 3.991, 22.549], [5.348, 3.608, 15.12], [1.909, 6.479, 24.314], [0.043, 4.579, 18.761], [0.15, 3.995, 22.552], [7.15, 2.518, 23.936], [8.826, 5.374, 20.801], [8.687, 7.772, 19.501], [8.9, 6.478, 24.32], [3.832, 6.572, 20.204], [0.18, 1.586, 20.336], [1.735, 0.032, 16.281], [1.875, 5.417, 16.729], [5.602, 7.846, 20.138], [1.904, 3.67, 24.361], [7.154, 1.266, 22.35], [5.263, 9.352, 18.742], [3.659, 6.52, 22.355], [0.143, 1.269, 22.354], [6.212, 8.146, 17.398], [5.403, 5.109, 22.837], [0.148, 9.24, 22.555], [7.153, 6.518, 22.358], [3.805, 4.693, 14.575], [3.649, 9.24, 22.548], [8.898, 3.669, 24.369], [5.595, 3.989, 18.889], [1.979, 4.181, 18.581], [3.652, 7.771, 23.942], [3.301, 1.17, 17.011], [0.15, 7.774, 23.949], [8.9, 5.11, 22.845], [1.973, 5.639, 20.487], [5.402, 1.226, 24.301], [7.15, 7.77, 23.945], [3.649, 1.265, 22.349], [8.952, 0.007, 20.675], [7.152, 9.238, 22.551], [5.402, 6.476, 24.315], [9.082, 9.604, 18.811], [0.149, 2.522, 23.939], [9.009, 9.728, 16.711], [5.401, 10.354, 22.832], [0.152, 6.521, 22.363], [8.898, 8.921, 24.373], [1.899, 10.357, 22.838], [5.398, 3.668, 24.362], [7.249, 6.655, 20.27], [10.162, 6.958, 16.047], [1.778, 0.121, 20.748], [4.628, 10.13, 16.76], [1.899, 1.23, 24.306], [8.899, 10.358, 22.839], [7.195, 1.432, 20.182], [1.903, 5.111, 22.839], [7.236, 2.767, 18.601], [8.896, 1.227, 24.312], [3.446, 0.188, 18.82], [5.448, 5.303, 20.665], [9.333, 8.527, 13.132], [1.998, 9.414, 19.208], [10.474, 9.5, 14.328], [2.26, 3.784, 15.367], [2.511, 10.005, 13.824], [0.181, 7.455, 10.937], [1.053, 5.351, 14.373], [0.442, 8.733, 18.305], [6.728, 10.268, 15.566], [0.678, 4.072, 12.214], [3.519, 5.973, 12.417], [4.029, 2.628, 18.39], [0.047, 6.115, 20.273], [1.274, 2.477, 14.264], [4.177, 6.893, 16.462], [10.109, 6.644, 12.655], [7.729, 6.391, 16.478], [1.823, 2.796, 17.032], [3.404, 8.073, 18.932], [8.696, 4.064, 19.33], [4.212, 1.981, 15.378], [7.205, 5.381, 18.725], [10.02, 1.906, 16.281], [5.334, 0.102, 20.614]]}, "run_times": ["melt and quench of 2 cells with the learned potential PET-MAD, 64 runs (168 atoms): 2,081 to 5,093 s each on 4 vCPUs (AMD EPYC, Intel Xeon).", "r²SCAN relaxation, 127 runs (168 atoms): 87 to 958 s each on 16 vCPUs (AMD EPYC, Intel Xeon).", "HSE06 single point, 4 runs (168 atoms): 447 to 773 s each on 16 vCPUs (AMD EPYC, Intel Xeon)."]}